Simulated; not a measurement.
{"formula": "Zn3As2", "space_group": "P4_2/nmc", "property": "refractive index and optical absorption", "method": {"name": "r²SCAN by independent particles, moved to HSE06's gap, without excitons, local fields, phonons or spin–orbit coupling", "program": "dft", "known_error": "In our tests on 54 crystals with direct gaps over 1.2 eV, it missed the refractive index measured below the gap by 3% on average, while Abbe numbers were about a quarter too high, and absorption near the edge was often only half the measured."}, "caution": "Some of these results are doubtful; see the notes after them.", "values": {"refractive_index_at_long_wavelengths": 3.62, "electronic_permittivity": 13.1, "refractive_index_at_589_nm": 4.72, "refractive_index_at_589_nm_by_polarisation": {"across c": 4.69, "along c": 4.78}, "birefringence_at_long_wavelengths": 0.016, "birefringence_at_589_nm": 0.089, "abbe_number": null, "onset_of_direct_absorption_at_1_per_μm_eV": 1.16, "onset_above_band_gap_eV": 0.54, "onset_of_direct_absorption_at_10_per_μm_eV": 1.91, "direct_absorption_at_589_nm_per_μm": 24, "efficiency_of_an_ideal_solar_cell_0.5_μm_thick_by_direct_absorption_percent": 13.3}, "structure": {"origin_choice": 2, "cell": {"a": 8.32, "c": 11.728}, "sites": [["Zn", "8g", 0.25, 0.0305, 0.1365], ["Zn", "8g", 0.25, 0.5024, 0.3948], ["Zn", "8g", 0.25, 0.5292, 0.8611], ["As", "4c", 0.75, 0.25, 0.0012], ["As", "4d", 0.25, 0.25, 0.4963], ["As", "8f", 0.0015, 0.9985, 0.25]], "relaxed_in": "r²SCAN", "starting_structure": "a calculated one from the Open Quantum Materials Database"}, "ground_state": {"method": "r²SCAN", "program": "dft", "energy_above_hull_meV_per_atom": 0, "magnetic_order": "none"}, "notes_on_the_results": {"notes": ["Every transition is moved up by 0.39 eV, which makes the least direct gap 0.62 eV, as in HSE06. That is also its band gap.", "The transition across r²SCAN's least direct gap, at Γ, is forbidden or nearly so: its Kane energy 2|p|²/m is under 0.01 eV. The first transition at that point whose mean Kane energy is 1 eV or more lies 0.49 eV higher.", "Direct absorption that is under 1 per μm, but can still matter in a thick piece, begins at the least direct gap of 0.62 eV.", "The polarisations' onsets lie close together: their spread, from where one reaches 1 per μm to where all do, is 0.01 eV.", "Up to 8 eV, the mean ε₂, smoothed by 0.1 eV, has a peak of 22 at 4.0 eV.", "Light of 589 nm lies above the direct gap, so the index there is the real part of a complex one, which we haven't tested and which can change fast with the wavelength. The mean index doesn't rise from 656 nm to 486, where it is 4.63 and 3.98, so it has no Abbe number.", "Sunlight (AM1.5G) offers 61.5 mA/cm² above the band gap of 0.62 eV, of which a film 500 nm thick on a mirror, with no reflection at its front, absorbs 42.5. With only the radiative loss of a perfect absorber with that gap, a film's efficiency would be 13.3%. That is as uncertain as the absorption near the edge.", "The shift exceeds the gap that it corrects, so the strength of the absorption near the edge is uncertain.", "Spin–orbit coupling, which is left out, narrows the least direct gap by 0.10 eV, and may move the onsets by as much.", "The onsets share the error of HSE06's gap. In our tests on 27 semiconductors to which it gave under 1 eV, HSE06 missed the measured gap by 0.2 eV on average.", "The remaining notes are on the crystal's structure and ground state.", "In r²SCAN, a gap as narrow as this crystal's is often half the real one, or less."]}, "run_times": {"this_property": ["HSE06 single point (40 atoms, 8 k-points): 29 s on 32 vCPUs (Intel Xeon).", "HSE06 single point with band energies (40 atoms, 8 k-points, bands at 3 k-points): 78 s on 32 vCPUs (Intel Xeon).", "r²SCAN single point with independent-particle optics (40 atoms, 36 k-points, 18-point k-mesh for the optics, 419 bands, k·p interpolation between the k-points): 75 s on 16 vCPUs (AMD EPYC).", "r²SCAN single point with independent-particle optics (40 atoms, 36 k-points, 1 k-point for the optics, 48 empty bands): 44 s on 16 vCPUs (AMD EPYC).", "Together these used 89 vCPU-minutes."]}}